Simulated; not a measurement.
{"formula": "LaMgCu10", "space_group": "Pmmm", "property": "optical response and colour of a metal", "method": {"name": "r²SCAN", "program": "dft", "known_error": "In our tests on 21 metals, its reflectance near 633 nm missed the measured one by 4 percentage points in the median, but by 19 to 28 in copper, TiN and AuAl₂, and in an earlier test by 38 in VN."}, "notes": ["The spectrum is that of independent particles, without local fields or spin–orbit coupling. The free electrons' damping isn't calculated, but taken as 0.1 eV. The transitions between bands are smeared by 0.1 eV, and their lifetimes, which would smooth peaks and dips, are left out.", "A reflectance is a flat surface's at normal incidence, and the colour is that of its mirror reflection in daylight. They and ε are means over polarisations. The film is free-standing and has that mean ε, and the sunlight is AM1.5G. The sphere is far smaller than the wavelength, and a value for a range is a mean over photon energy.", "r²SCAN puts the filled d bands of Cu too high, so any transitions from them begin too low, in a true metal by some tenths of an eV. r²SCAN misplaces the f levels of La, so the transitions from or to them are unreliable.", "The lowest plasmon is taken as the first energy at which ε₁ rises through zero with an ε₂ under 2, or under 5 if that zero is sharp. The strongest peak of energy loss can lie far higher. Over 8 eV ε₁ often grazes zero, so the plasmon can be many eV wide, and another zero could have counted. Its energy hasn't been tested against measurement."], "structure": {"cell": {"a": 4.076, "b": 4.967, "c": 8.606}, "sites": [["La", "1a", 0, 0, 0], ["Mg", "1g", 0, 0.5, 0.5], ["Cu", "1d", 0.5, 0, 0.5], ["Cu", "1f", 0.5, 0.5, 0], ["Cu", "2q", 0, 0, 0.3466], ["Cu", "2r", 0, 0.5, 0.188], ["Cu", "4v", 0.5, 0.2521, 0.2573]], "relaxed_in": "r²SCAN", "starting_structure": "a calculated one from the Alexandria database"}, "values": {"unscreened_plasma_energy_of_free_electrons_eV": 4.69, "least_unscreened_plasma_energy_over_polarisations_eV": 3.99, "polarisation_of_plasmon_and_onset": "along a", "lowest_plasmon_eV": 8.43, "interband_onset_eV": null, "reflectance_percent": {"450 nm": 54, "550 nm": 61, "633 nm": 67, "650 nm": 68}, "permittivity_at_633_nm": {"ε1": -11, "ε2": 13}, "interband_ε2": {"0.5 eV": 127, "0.75 eV": 76, "1 eV": 45, "1.25 eV": 31, "1.5 eV": 19, "2 eV": 12, "3 eV": 10, "5 eV": 5.4}, "plasmonic_quality_−ε1/ε2_at_633_nm": 0.84, "colour_CIELAB": {"L*": 83, "a*": 3, "b*": 7, "C*": 7}, "sunlight_absorbed_by_an_opaque_piece_percent": 29, "daylight_through_a_10_nm_film_percent": 33, "width_of_hyperbolic_range_eV": 0.0, "absorption_of_a_small_sphere_in_water_um2_per_um3": {"400 to 700 nm": 21, "700 to 1350 nm": 3.3}, "mean_interband_ε2_from_800_to_2500_nm": 54}, "ground_state": {"method": "r²SCAN", "program": "dft", "energy_above_hull_meV_per_atom": 37, "magnetic_order": "none"}, "notes_on_the_results": {"notes": ["The free electrons' plasma energy is 4.69 eV (5.8 along a, 4.0 along b and 4.1 along c). The plasmon is given for light polarised along a, where the crystal conducts best. With the transitions between bands, the lowest plasmon lies at 8.43 eV, where that polarisation's ε₁ rises through zero and ε₂, with the free electrons' part, is 2.0.", "For light polarised along a, the ε₂ of the transitions between bands is already over 1 at 0.3 eV, the lowest energy that is looked at, so no onset is given. A clear window, in which it stays under 1 just above the plasmon, is looked for only where the plasmon lies under 5 eV.", "The absorption of a small sphere of it in water has no strong, clear peak between 0.5 and 5 eV, but rises to 90 μm² per μm³ by 5 eV. The sphere's plasmon needs ε₁ near −3.5 and a small ε₂."]}, "run_times": {"this_property": ["r²SCAN single point with independent-particle optics (12 atoms, 336 k-points, 168-point k-mesh for the optics, 174 bands, k·p interpolation between the k-points): 2.4 min on 4 vCPUs (AMD EPYC)."]}}